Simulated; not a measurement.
{"formula": "YAl2CmO6", "space_group": "Imm2", "property": "band gap", "method": {"name": "HSE06, without phonons or spin–orbit coupling, but for the values that name the coupling", "program": "dft", "known_error": "We have no test on such magnets, and in our tests on four magnetic dioxides of actinides HSE06 missed the measured gap by 0.3 eV on average."}, "notes": ["That is with the moments along c, and is only an estimate, since a magnet's band edges may be other states in the two methods.", "The remaining notes are on the crystal's structure and ground state.", "Nearly all the compounds of Cm from which the hull is built are copies of like elements' compounds, so a missing competing phase is likelier than usual.", "r²SCAN can choose the wrong magnetic order, or give one to a crystal that really has none."], "caution": "The crystal's structure or ground state is in some doubt; see the notes after the results.", "values": {"band_gap_eV": 5.04, "gap_type": "direct", "valence_top_at": "Γ", "conduction_bottom_at": "Γ", "least_direct_gap_eV": 5.04, "band_gap_with_spin_orbit_eV": 4.6}, "structure": {"cell": {"a": 5.25, "b": 7.456, "c": 5.293}, "sites": [["Y", "2a", 0, 0, 0], ["Al", "4d", 0, 0.2504, 0.487], ["Cm", "2b", 0, 0.5, 0.98], ["O", "2a", 0, 0, 0.5722], ["O", "2b", 0, 0.5, 0.416], ["O", "8e", 0.2452, 0.2074, 0.2317]], "relaxed_in": "r²SCAN", "starting_structure": "a guess, made by putting other elements into another crystal's structure, with its cell estimated from like compounds, by learned potentials and a fit to DFT's volumes"}, "ground_state": {"method": "r²SCAN", "program": "dft", "energy_above_hull_meV_per_atom": 19, "band_gap_eV": 3.75, "band_gap_with_spin_orbit_eV": 3.31, "magnetic_order": "ferromagnetic", "kind_of_order_is_decided_in_this_method": false}, "notes_on_the_results": {"notes": ["Both edges belong to the majority spin.", "The gap with spin–orbit coupling is HSE06's, less the 0.44 eV that the coupling takes from the gap in r²SCAN on this structure.", "The remaining notes are on the crystal's structure and ground state.", "The magnetic order is undecided, since the lowest states are too close to rank with confidence.", "The gap depends on the order: in r²SCAN and on the same k-points, another state, with opposed spins and no net moment, has a gap that is 0.42 eV wider."]}, "run_times": {"this_property": ["HSE06 single point with band energies (10 atoms, 48 k-points, bands at 3 k-points, spin-polarised): 61 s on 16 vCPUs (Intel Xeon)."]}}